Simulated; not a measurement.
{"formula": "RbH2PO4", "space_group": "Fdd2", "property": "infrared spectrum", "method": {"name": "r²SCAN, from the harmonic vibrations at Γ and the Born charges", "program": "dft", "known_error": "In our tests of r²SCAN on 200 measured infrared and Raman lines of 41 crystals, half of the frequencies were within 1.6% and nine in ten within 7%, soft ones worst, but no intensity was compared with a measurement."}, "notes": ["By symmetry, the optical modes are 11A2, seen in Raman spectra alone; and 10A1 + 12B1 + 12B2, seen in both Raman and infrared spectra.", "Only a few kinds of bond are examined in naming a mode's motion, so it may also stretch others.", "The lines are at their harmonic, transverse frequencies. Stability away from Γ wasn't calculated. Intensities are areas, averaged over directions and for a mole of the formula as it's written. A relative one has the largest as 100, and is null where symmetry forbids the line. Brackets give the direction of the field that is absorbed. Only the main shares of the kinetic energy are given.", "The remaining notes are on the crystal's structure and ground state.", "The gap in r²SCAN is typically 20 to 30% too narrow, by our tests."], "caution": "Some of these results are doubtful; see the notes after them.", "structure": {"cell": {"a": 10.739, "b": 10.878, "c": 7.285}, "sites": [["Rb", "8a", 0, 0, 0], ["H", "16b", 0.0708, 0.2095, 0.6346], ["P", "8a", 0, 0, 0.5187], ["O", "16b", 0.0289, 0.3856, 0.1287], ["O", "16b", 0.1138, 0.0288, 0.3873]], "relaxed_in": "r²SCAN", "starting_structure": "a calculated one from the Materials Project"}, "values": {"infrared_active_lines": 34, "strongest_line_cm-1": 2467, "its_intensity_km_per_mol": 3814, "total_intensity_km_per_mol": 11533, "highest_polar_longitudinal_frequency_cm-1": 2632, "lines": [{"frequency_cm-1": 76, "symmetry": "B1 (∥ a)", "relative_intensity": 0, "raman_active": true, "kinetic_energy": "Rb 97%"}, {"frequency_cm-1": 78, "symmetry": "B2 (∥ b)", "relative_intensity": 0, "raman_active": true, "kinetic_energy": "Rb 98%"}, {"frequency_cm-1": 81, "symmetry": "A2", "relative_intensity": null, "raman_active": true, "kinetic_energy": "Rb 78%"}, {"frequency_cm-1": 84, "symmetry": "B1 (∥ a)", "relative_intensity": 0, "raman_active": true, "kinetic_energy": "O 50%, Rb 36%"}, {"frequency_cm-1": 85, "symmetry": "B2 (∥ b)", "relative_intensity": 0, "raman_active": true, "kinetic_energy": "O 67%, Rb 22%"}, {"frequency_cm-1": 100, "symmetry": "B2 (∥ b)", "relative_intensity": 0, "raman_active": true, "kinetic_energy": "O 56%, Rb 32%"}, {"frequency_cm-1": 107, "symmetry": "B1 (∥ a)", "relative_intensity": 0, "raman_active": true, "kinetic_energy": "O 70%, Rb 18%"}, {"frequency_cm-1": 123, "symmetry": "A1 (∥ c)", "relative_intensity": 1, "raman_active": true, "kinetic_energy": "Rb 53%, O 33%"}, {"frequency_cm-1": 126, "symmetry": "A2", "relative_intensity": null, "raman_active": true, "kinetic_energy": "O 54%, P 23%, Rb 22%", "motion": "shifts H₂PO₄ groups"}, {"frequency_cm-1": 157, "symmetry": "B1 (∥ a)", "relative_intensity": 0, "raman_active": true, "kinetic_energy": "O 95%", "motion": "turns H₂PO₄ groups"}, {"frequency_cm-1": 189, "symmetry": "B2 (∥ b)", "relative_intensity": 0, "raman_active": true, "kinetic_energy": "O 70%, P 29%", "motion": "shifts H₂PO₄ groups"}, {"frequency_cm-1": 197, "symmetry": "A2", "relative_intensity": null, "raman_active": true, "kinetic_energy": "O 96%", "motion": "turns H₂PO₄ groups"}, {"frequency_cm-1": 207, "symmetry": "B2 (∥ b)", "relative_intensity": 3, "raman_active": true, "kinetic_energy": "O 84%", "motion": "turns H₂PO₄ groups"}, {"frequency_cm-1": 245, "symmetry": "A1 (∥ c)", "relative_intensity": 2, "raman_active": true, "kinetic_energy": "O 94%", "motion": "turns H₂PO₄ groups"}, {"frequency_cm-1": 258, "symmetry": "B1 (∥ a)", "relative_intensity": 4, "raman_active": true, "kinetic_energy": "O 78%, P 17%", "motion": "shifts H₂PO₄ groups"}, {"frequency_cm-1": 353, "symmetry": "A1 (∥ c)", "relative_intensity": 1, "raman_active": true, "kinetic_energy": "O 96%", "motion": "bends H₂PO₄ groups"}, {"frequency_cm-1": 353, "symmetry": "A2", "relative_intensity": null, "raman_active": true, "kinetic_energy": "O 98%", "motion": "bends H₂PO₄ groups"}, {"frequency_cm-1": 388, "symmetry": "A1 (∥ c)", "relative_intensity": 0, "raman_active": true, "kinetic_energy": "O 94%", "motion": "bends H₂PO₄ groups"}, {"frequency_cm-1": 462, "symmetry": "A2", "relative_intensity": null, "raman_active": true, "kinetic_energy": "O 92%", "motion": "bends H₂PO₄ groups"}, {"frequency_cm-1": 478, "symmetry": "B1 (∥ a)", "relative_intensity": 6, "raman_active": true, "kinetic_energy": "O 64%, P 30%", "motion": "bends H₂PO₄ groups"}, {"frequency_cm-1": 500, "symmetry": "A1 (∥ c)", "relative_intensity": 2, "raman_active": true, "kinetic_energy": "O 78%, P 22%", "motion": "bends H₂PO₄ groups"}, {"frequency_cm-1": 514, "symmetry": "B2 (∥ b)", "relative_intensity": 0, "raman_active": true, "kinetic_energy": "O 76%, P 20%", "motion": "bends H₂PO₄ groups"}, {"frequency_cm-1": 524, "symmetry": "B1 (∥ a)", "relative_intensity": 4, "raman_active": true, "kinetic_energy": "O 73%, P 22%", "motion": "bends H₂PO₄ groups"}, {"frequency_cm-1": 554, "symmetry": "A2", "relative_intensity": null, "raman_active": true, "kinetic_energy": "O 76%, P 21%", "motion": "bends H₂PO₄ groups"}, {"frequency_cm-1": 566, "symmetry": "B2 (∥ b)", "relative_intensity": 0, "raman_active": true, "kinetic_energy": "O 82%", "motion": "bends H₂PO₄ groups"}, {"frequency_cm-1": 860, "symmetry": "A2", "relative_intensity": null, "raman_active": true, "kinetic_energy": "O 88%", "motion": "stretches P–O symmetrically"}, {"frequency_cm-1": 898, "symmetry": "A1 (∥ c)", "relative_intensity": 2, "raman_active": true, "kinetic_energy": "O 89%", "motion": "stretches P–O symmetrically"}, {"frequency_cm-1": 927, "symmetry": "B1 (∥ a)", "relative_intensity": 9, "raman_active": true, "kinetic_energy": "O 57%, P 35%", "motion": "stretches P–O antisymmetrically"}, {"frequency_cm-1": 943, "symmetry": "B2 (∥ b)", "relative_intensity": 0, "raman_active": true, "kinetic_energy": "O 58%, P 39%", "motion": "stretches P–O antisymmetrically"}, {"frequency_cm-1": 985, "symmetry": "A1 (∥ c)", "relative_intensity": 6, "raman_active": true, "kinetic_energy": "O 46%, H 28%, P 26%", "motion": "stretches P–O symmetrically"}, {"frequency_cm-1": 1019, "symmetry": "A2", "relative_intensity": null, "raman_active": true, "kinetic_energy": "H 91%", "motion": "bends H₂PO₄ groups"}, {"frequency_cm-1": 1053, "symmetry": "A1 (∥ c)", "relative_intensity": 13, "raman_active": true, "kinetic_energy": "H 70%, O 24%", "motion": "bends H₂PO₄ groups"}, {"frequency_cm-1": 1054, "symmetry": "B1 (∥ a)", "relative_intensity": 4, "raman_active": true, "kinetic_energy": "H 87%", "motion": "bends H₂PO₄ groups"}, {"frequency_cm-1": 1055, "symmetry": "B2 (∥ b)", "relative_intensity": 2, "raman_active": true, "kinetic_energy": "H 93%", "motion": "bends H₂PO₄ groups"}, {"frequency_cm-1": 1086, "symmetry": "A2", "relative_intensity": null, "raman_active": true, "kinetic_energy": "O 63%, P 30%", "motion": "stretches P–O symmetrically"}, {"frequency_cm-1": 1119, "symmetry": "B2 (∥ b)", "relative_intensity": 25, "raman_active": true, "kinetic_energy": "O 52%, P 42%", "motion": "stretches P–O antisymmetrically"}, {"frequency_cm-1": 1133, "symmetry": "B1 (∥ a)", "relative_intensity": 0, "raman_active": true, "kinetic_energy": "O 55%, P 40%", "motion": "stretches P–O antisymmetrically"}, {"frequency_cm-1": 1298, "symmetry": "A1 (∥ c)", "relative_intensity": 2, "raman_active": true, "kinetic_energy": "H 95%", "motion": "bends H₂PO₄ groups"}, {"frequency_cm-1": 1304, "symmetry": "A2", "relative_intensity": null, "raman_active": true, "kinetic_energy": "H 95%", "motion": "bends H₂PO₄ groups"}, {"frequency_cm-1": 1318, "symmetry": "B1 (∥ a)", "relative_intensity": 4, "raman_active": true, "kinetic_energy": "H 92%", "motion": "bends H₂PO₄ groups"}, {"frequency_cm-1": 1327, "symmetry": "B2 (∥ b)", "relative_intensity": 6, "raman_active": true, "kinetic_energy": "H 87%", "motion": "bends H₂PO₄ groups"}, {"frequency_cm-1": 2464, "symmetry": "B2 (∥ b)", "relative_intensity": 97, "raman_active": true, "kinetic_energy": "H 92%", "motion": "stretches O–H"}, {"frequency_cm-1": 2467, "symmetry": "B1 (∥ a)", "relative_intensity": 100, "raman_active": true, "kinetic_energy": "H 91%", "motion": "stretches O–H"}, {"frequency_cm-1": 2469, "symmetry": "A1 (∥ c)", "relative_intensity": 8, "raman_active": true, "kinetic_energy": "H 91%", "motion": "stretches O–H"}, {"frequency_cm-1": 2629, "symmetry": "A2", "relative_intensity": null, "raman_active": true, "kinetic_energy": "H 93%", "motion": "stretches O–H"}]}, "ground_state": {"method": "r²SCAN", "program": "dft", "energy_above_hull_meV_per_atom": 0, "magnetic_order": "none"}, "notes_on_the_results": {"notes": ["The second strongest line, at 2464 cm⁻¹, is 97% as strong as the strongest, so a small error could make them change places.", "The Born charges, as means over directions and each element's atoms, are 1.24 for Rb, 0.87 for H, 3.12 for P and −1.53 for O. A line's dipole needn't follow from the mean Born charges, since their principal values run from 0.26 to 2.06 for H and from −2.35 to −0.86 for O.", "A proton lies in a short hydrogen bond, which harmonic vibrations describe poorly."]}, "run_times": {"this_property": ["r²SCAN DFPT Γ-point phonons, permittivity and Born charges with their ground state (16 atoms, 45 k-points, further k-points of its own for the field's response): 23 s on 16 vCPUs (AMD EPYC)."]}}